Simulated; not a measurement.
{"formula": "Na5Al3F14", "space_group": "P4/mnc", "property": "relaxed structure and ground state", "method": {"name": "r²SCAN+D4", "program": "dft", "in_general": "The crystal is relaxed with density functional theory in a plane-wave PAW code, using r²SCAN+D4, with spin. That is r²SCAN, a meta-GGA functional, with the D4 correction for dispersion forces. DFT starts from a learned potential's guess (PET-MAD or PET-OMat) where that lies near the starting structure, and from the starting structure too where the guess goes far. A few collinear magnetic orders are tried wherever a moment survives, and the relaxation keeps the starting symmetry unless such an order lowers it. All this is at 0 K, for perfectly ordered crystals, without zero-point energy, spin–orbit coupling or a Hubbard U. D4 adds an attraction between pairs of atoms, whose strength goes by their elements, their numbers of neighbours and their estimated charges, and a term for triples. For many elements the pairs' strength can change abruptly with the number of neighbours, which put steps of up to 40 meV per atom in the energies of their measured crystals as we scaled the cells. Such steps turned up with Be, Na, Mg, K, Ca, Cr, Mn, Fe, Co, Ni, Rb, Sr, Tc, Ru, Pd, In, Sn, Cs, Ba, Eu, Re, Os, Tl and Pb, though seldom with some of them. Smaller ones, of up to about 7 meV per atom, also turned up with some of the other elements, most often Mo and W."}, "notes": ["The dispersion term of r²SCAN+D4 can change abruptly with an atom's number of neighbours. As we scaled measured crystals' cells, this put steps of up to 18 meV per atom in the energies of some with Na. We didn't check this crystal or its elements' references for such a step. One could make its cell and energy wrong."], "structure": {"cell": {"a": 6.937, "c": 10.338}, "sites": [["Na", "2a", 0, 0, 0], ["Na", "8g", 0.2195, 0.7195, 0.25], ["Al", "2b", 0, 0, 0.5], ["Al", "4c", 0, 0.5, 0], ["F", "4e", 0, 0, 0.3267], ["F", "8h", 0.2522, 0.5744, 0], ["F", "16i", 0.0418, 0.3194, 0.121]], "relaxed_in": "r²SCAN+D4", "starting_structure": "a measured one from the Crystallography Open Database", "before_relaxation": {"space_group": "P4/mnc", "cell": {"a": 7.014, "c": 10.402}, "sites": [["Na", "2a", 0, 0, 0], ["Na", "8g", 0.2232, 0.7232, 0.25], ["Al", "2b", 0, 0, 0.5], ["Al", "4c", 0, 0.5, 0], ["F", "4e", 0, 0, 0.3289], ["F", "8h", 0.2523, 0.5642, 0], ["F", "16i", 0.0364, 0.3206, 0.1198]]}}, "values": {"volume_Å3_per_atom": 11.31, "density_g_per_cm3": 3.08, "formation_energy_eV_per_atom": -3.538, "band_gap_eV": 7.85, "least_direct_gap_eV": 7.88, "magnetic_order": "none"}, "measured": ["Measured at an unlisted temperature: a = 7.014 Å and c = 10.402 Å (Jacoboni et al., Journal of Solid State Chemistry, 1981; COD 9012139). The relaxed volume is 2.8% smaller. In the measured cell, the relaxed fractional coordinates put every atom within 0.08 Å of its measured place."], "notes_on_the_results": {"notes": ["Relaxed Na₅Al₃F₁₄: space group P4/mnc, 44 atoms in the primitive cell, 11.31 Å³ per atom, 3.08 g/cm³", "Neighbours: Na1 has 8 F at 2.56 Å [distorted NaF₈ cube]. Na2 has 8 F (4 at 2.24 to 2.27 and 4 at 2.60 to 2.78 Å) [2 more F at 3.32 Å]. Al1 and Al2 have 6 F at 1.79 to 1.82 Å [AlF₆ octahedron]. F1 has 1 Al at 1.79 Å and 4 Na at 2.60 Å. F2 has 2 Al at 1.80 and 1.82 Å (147° apart) and 2 Na at 2.78 Å. F3 has 1 Al at 1.79 Å and 3 Na (1 at 2.24, 1 at 2.27 and 1 at 2.56 Å). The shortest Na–Al distance is 3.36 Å, Al–Al 3.47 Å and Na–Na 3.49 Å.", "Formation energy: −3.538 eV per atom, from bcc Na (space group Im-3m), fcc Al (space group Fm-3m) and F₂ molecules.", "Magnetism: no moments survive from a start with parallel spins.", "Band gap (r²SCAN+D4): 7.85 eV, indirect, from M to Γ. The least direct gap is 7.88 eV, at Γ."]}, "run_times": {"this_calculation": ["The learned potential PET-MAD, first guess at the structure, which DFT may not use (44 atoms): 10 s on 4 vCPUs (Intel Xeon).", "r²SCAN+D4 single point, 2 runs (44 atoms): 15 s (36 k-points, spin-polarised) and 43 s (96 k-points) on 16 vCPUs.", "r²SCAN+D4 relaxation (44 atoms, 36 k-points, 5 steps): 11 s on 16 vCPUs (AMD EPYC).", "r²SCAN+D4 single point with band energies, 2 runs (44 atoms, 36 k-points): 13 s (bands at 15 k-points) and 26 s (bands at 34 k-points) on 16 vCPUs (Intel Xeon).", "Together these used 29 vCPU-minutes."]}}